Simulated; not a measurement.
{"formula": "Ba2Rh3PdSb4", "space_group": "P-4m2", "property": "Mössbauer parameters", "of": {"nucleus": "121Sb"}, "method": {"name": "r²SCAN", "program": "dft", "known_error": "In our tests its isomer shifts missed 16 measured ones by 0.5 mm/s on average, and its quadrupole couplings missed 83 measured ones of various elements, three of them Sb's, by 10% in the median."}, "notes": ["The parameters are for atoms at rest. Velocities are for the γ ray of 37.13 keV. The coupling is eQVzz, for the ground level's tabulated quadrupole moment Q of −543 mb (Stone, IAEA, INDC(NDS)-0833, 2021). A site's number counts its element's sites in the structure's order.", "The isomer shift is against InSb, from the density at the nucleus by a straight line that is fitted to the measured shifts of 16 sites. In our tests that line put InSb itself at +0.47 mm/s, and not at zero. How well it ranks similar crystals hasn't been tested.", "Spin–orbit coupling is left out, which can move the gradients at and beside Sb. In our tests it moved some heavy elements' by next to nothing, and Bi's in Bi₂Se₃ by over half."], "structure": {"cell": {"a": 4.733, "c": 10.491}, "sites": [["Ba", "2g", 0, 0.5, 0.2488], ["Rh", "1a", 0, 0, 0], ["Rh", "2g", 0, 0.5, 0.6176], ["Pd", "1b", 0.5, 0.5, 0], ["Sb", "1c", 0.5, 0.5, 0.5], ["Sb", "1d", 0, 0, 0.5], ["Sb", "2g", 0, 0.5, 0.8752]], "relaxed_in": "r²SCAN", "starting_structure": "a calculated one from the Alexandria database"}, "values": {"sites": {"Sb1": {"isomer_shift_mm_per_s": 0.93, "quadrupole_coupling_mm_per_s": 8.54, "Vzz_1e21_V_per_m2": -19.5, "asymmetry": 0, "Vzz_axis": "along c"}, "Sb2": {"isomer_shift_mm_per_s": 0.88, "quadrupole_coupling_mm_per_s": 8.6, "Vzz_1e21_V_per_m2": -19.6, "asymmetry": 0, "Vzz_axis": "along c"}, "Sb3": {"isomer_shift_mm_per_s": 1.17, "quadrupole_coupling_mm_per_s": 0.67, "Vzz_1e21_V_per_m2": -1.52, "asymmetry": 0.5, "Vzz_axis": "at right angles to c"}}, "mean_isomer_shift_mm_per_s": 1.04}, "ground_state": {"method": "r²SCAN", "program": "dft", "energy_above_hull_meV_per_atom": 29, "magnetic_order": "none"}, "notes_on_the_results": {"notes": ["By Löwdin's projections, Sb1's valence shell holds 1.53 s and 3.29 p electrons, of which the p orbital along the axis of Vzz holds 1.23 electrons, and the two across it 1.03 each on average; Sb2's valence shell holds 1.53 s and 3.29 p electrons, of which the p orbital along the axis of Vzz holds 1.23 electrons, and the two across it 1.03 each on average; Sb3's valence shell holds 1.52 s and 3.41 p electrons, of which the p orbital along the axis of Vzz holds 1.13 electrons, and the two across it 1.14 each on average. These counts move charge from anions to cations, so they compare only between sites with like neighbours, and to about 0.03 electron. In our tests such counts followed large changes of a gradient, but not always those of about 10%. In a few test crystals an s electron was worth about −19 mm/s of shift, and a p electron +1."]}, "run_times": {"this_property": ["r²SCAN single point with electric field gradients (10 atoms, 1,690 k-points): 33 s on 16 vCPUs (AMD EPYC).", "r²SCAN single point with electric field gradients (10 atoms, 768 k-points): 57 s on 4 vCPUs (AMD EPYC).", "r²SCAN single point (10 atoms, 384 k-points): 55 s on 4 vCPUs (AMD EPYC).", "Together these used 16 vCPU-minutes."]}}